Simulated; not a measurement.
{"formula": "Sr6AgAu2N", "space_group": "P2_1/c", "property": "Mössbauer parameters", "of": {"nucleus": "197Au"}, "method": {"name": "r²SCAN", "program": "dft", "known_error": "Those of linear gold(I) were 11 to 38% too small, and those of square-planar gold(III) up to 1.9 mm/s off, most of all where the measured one is near zero."}, "notes": ["Spin–orbit coupling is left out, which can move the gradients at and beside Au. In our tests it moved some heavy elements' by next to nothing, and Bi's in Bi₂Se₃ by over half.", "The line was fitted to shifts from −1.47 to +2.45 mm/s, so one outside that range may be further off."], "structure": {"cell": {"a": 7.393, "b": 8.086, "c": 12.578, "beta": 122.4}, "sites": [["Sr", "4e", 0.1508, 0.1619, 0.4431], ["Sr", "4e", 0.2837, 0.7109, 0.4323], ["Sr", "4e", 0.4114, 0.0425, 0.2733], ["Ag", "2a", 0, 0, 0], ["Au", "4e", 0.1942, 0.1042, 0.7371], ["N", "2d", 0.5, 0, 0.5]], "relaxed_in": "r²SCAN", "starting_structure": "a calculated one from the Alexandria database"}, "values": {"sites": {"Au": {"isomer_shift_mm_per_s": null, "quadrupole_splitting_mm_per_s": 0.99, "Vzz_1e21_V_per_m2": 8.57, "asymmetry": 0.74, "Vzz_axis": "at 18° to its shortest bond (to Sr)"}}}, "ground_state": {"method": "r²SCAN", "program": "dft", "energy_above_hull_meV_per_atom": 69, "magnetic_order": "none"}, "notes_on_the_results": {"notes": ["The parameters are for atoms at rest. Velocities are for the γ ray of 77.3 keV. The splitting has the sign of eQVzz, for the ground level's tabulated quadrupole moment Q of +547 mb (Stone, IAEA, INDC(NDS)-0833, 2021).", "At Au the isomer shift comes out as +7.02 mm/s.", "By Löwdin's projections in the DFT code, Au's d orbitals hold 9.71 electrons, and dxy + dx²−y² − (dxz + dyz)/2 − dz² is +0.01, with z along the axis of Vzz. These counts move charge from anions to cations, so they compare only between sites with like neighbours, and to about 0.03 electron. A positive imbalance makes Vzz more positive, but uneven p orbitals, which aren't counted, often outweigh it.", "The isomer shift is against a source in Pt, from the density at the nucleus by a straight line that is fitted to the measured shifts of 12 sites. It misses those by nearly a fifth of their range, so the shift isn't given as a value."]}, "run_times": {"this_property": ["r²SCAN single point with electric field gradients (20 atoms, 280 k-points): 64 s on 16 vCPUs (Intel Xeon).", "r²SCAN single point with electric field gradients on a coarser k-mesh as a check (20 atoms, 144 k-points): 1.9 min on 4 vCPUs (Intel Xeon).", "r²SCAN single point (20 atoms, 144 k-points): 62 s on 16 vCPUs (Intel Xeon).", "Together these used 41 vCPU-minutes."]}}